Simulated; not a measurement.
{"formula": "MgGa6Sn", "space_group": "Amm2", "property": "relaxed structure and formation energy", "method": {"name": "r²SCAN", "program": "dft", "known_error": "On alloys and other crystals with few anions or none in our tests, it missed measured formation enthalpies by 0.05 eV per atom and volumes by 1.5% on average. Its competing phases and elements may have used any of our builds. Put on one zero, their energies agreed within 0.13 meV per atom in nine of ten, but about one magnetic run in fifty ended in another state."}, "notes": ["DFT took every step of the relaxation. No distortion of lower symmetry was looked for, except any that an order of spins or orbitals brings, so the crystal may be unstable against one.", "The values with spin–orbit coupling rest on a further run, with no atom moved. All the others leave it out.", "The hull is built from a list of measured and predicted phases of these elements, in the same method. Most of those were relaxed by a learned potential and then loosely by DFT, which in a few left the potential's cell as it was.", "The states at the Fermi level are averaged over about 0.1 eV.", "A label such as Ga1 counts that element's sites, in the structure's order.", "The formation energy is relative to hcp Mg, α-Ga and grey Sn.", "Our list of phases has no other structure of this formula, so none was compared.", "r²SCAN puts grey tin, the reference for Sn, about 0.1 eV per atom too far below white tin, the metal (against the real difference in Mehl et al., arXiv:2010.07168). So a metal's formation energy can be about 0.1 eV too high for each Sn atom, as our fit to measured intermetallics also finds, with a wide scatter. That changes its energy above the hull only where elemental Sn is a competing phase."], "caution": "Some of these results are doubtful; see the notes after them.", "values": {"formation_energy_eV_per_atom": 0.088, "energy_above_hull_meV_per_atom": 148, "cohesive_energy_eV_per_atom": 2.66, "band_gap_eV": 0.0, "states_at_fermi_level_per_eV_per_atom": 0.36, "unenhanced_sommerfeld_coefficient_mJ_per_K2_per_mol_of_atoms": 0.86, "density_g_per_cm3": 6.01, "volume_Å3_per_atom": 19.38, "magnetic_order": "none", "formation_energy_with_spin_orbit_eV_per_atom": 0.089, "band_gap_with_spin_orbit_eV": 0.0, "states_at_fermi_level_with_spin_orbit_per_eV_per_atom": 0.36, "dimensions_of_bonding": 3, "is_polar": true, "nearest_neighbours_Å": {"Ga–Ga": 2.7, "Mg–Ga": 2.88, "Ga–Sn": 2.9}, "neighbours": {"Mg": "10 Ga at 2.88 to 3.34 Å and 2 Sn at 3.07 Å [distorted cuboctahedron]", "Ga1": "8 Ga (2 at 2.70, 2 at 2.72 and 4 at 3.15 Å) and 2 Sn at 2.92 Å", "Ga2": "8 Ga (2 at 2.72, 2 at 2.88 and 4 at 2.96 Å) and 2 Mg at 2.88 Å", "Ga3": "7 Ga at 2.70 to 2.96 Å, 2 Mg at 3.04 and 3.34 Å and 2 Sn at 3.17 Å", "Ga4": "7 Ga (3 at 2.88, 2 at 2.91 and 2 at 3.15 Å), 1 Sn at 2.90 Å and 2 Mg at 2.97 Å", "Sn": "8 Ga (2 at 2.90, 2 at 2.92 and 4 at 3.17 Å) and 2 Mg at 3.07 Å"}, "shortest_distances_of_other_pairs_Å": {"Mg–Mg": 3.86, "Sn–Sn": 3.86}, "lowest_mixture_of_other_formulas": [{"formula": "Mg2Ga5", "space_group": "I4/mmm", "share_of_atoms": 0.438, "formation_energy_eV_per_atom": -0.137, "structure_is_from": "the Materials Project"}, {"formula": "Ga", "share_of_atoms": 0.438}, {"formula": "Sn", "share_of_atoms": 0.125}], "energy_above_that_mixture_meV_per_atom": 148}, "structure": {"cell": {"a": 3.859, "b": 9.32, "c": 8.623}, "sites": [["Mg", "2a", 0, 0, 0], ["Ga", "2a", 0, 0, 0.4697], ["Ga", "2b", 0.5, 0, 0.2481], ["Ga", "4d", 0, 0.2377, 0.2905], ["Ga", "4e", 0.5, 0.2598, 0.538], ["Sn", "2b", 0.5, 0, 0.7233]], "relaxed_in": "r²SCAN", "before_relaxation": {"source": "a calculated one from the Alexandria database", "space_group": "Amm2", "cell": {"a": 3.937, "b": 8.97, "c": 9.078}, "sites": [["Mg", "2a", 0, 0, 0], ["Ga", "2a", 0, 0, 0.4766], ["Ga", "2b", 0.5, 0, 0.245], ["Ga", "4d", 0, 0.2369, 0.2438], ["Ga", "4e", 0.5, 0.2445, 0.4914], ["Sn", "2b", 0.5, 0, 0.7315]]}}, "notes_on_the_results": {"notes": ["The crystal's relaxation moved far from the starting structure.", "Started from a learned potential's guess instead, DFT relaxes the crystal into another form, which isn't clearly lower.", "No moments survive from a start with parallel spins."]}, "run_times": {"relaxation_and_ground_state": ["The learned potential PET-MAD, first guess at the structure, which DFT may not use (8 atoms): 9 s on 4 vCPUs (Intel Xeon).", "r²SCAN single point, 8 runs (8 atoms): from 12 s (216 k-points, light settings) to 19 s (216 k-points, spin-polarised, light settings) on 4 vCPUs (AMD EPYC), summing to 2.0 min.", "r²SCAN relaxation, 4 runs (8 atoms): from 13 s (252 k-points, 8 steps) to 24 s (252 k-points, 14 steps) on 16 vCPUs (AMD EPYC), summing to 77 s.", "r²SCAN relaxation, 4 runs (8 atoms): from 16 s (90 k-points, 11 steps) to 37 s (120 k-points, 12 steps) on 4 vCPUs (AMD EPYC), summing to 1.8 min.", "r²SCAN single point with band energies (8 atoms, 288 k-points, bands at 228 k-points): 10 s on 16 vCPUs (AMD EPYC).", "r²SCAN single point with density of states (8 atoms, 128 k-points, 1,024-point k-mesh for the density of states): 25 s on 4 vCPUs (AMD EPYC).", "r²SCAN+SOC single point with density of states (8 atoms, 128 k-points, 1,024-point k-mesh for the density of states): 35 s on 16 vCPUs (AMD EPYC).", "Together these used 50 vCPU-minutes."]}}